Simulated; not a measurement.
{"formula": "MgHfCl6", "space_group": "P-31c", "property": "orbital make-up of the electronic states", "method": {"name": "r²SCAN+rVV10, with Löwdin's projections of the states", "program": "our DFT code", "known_error": "In our tests on 61 crystals, our DFT code and VASP agreed within 0.05 eV on a centre and 1 point on a share nine times in ten, but another choice of orbitals often changes a share by 10 to 60% of itself, and typically moves a centre by 0.1 eV, or by 0.3 for an early metal's d and 0.7 for a metal's p."}, "notes": ["Our DFT code projects the states on free atoms' orbitals, made orthogonal by Löwdin's method, and our own script averages over energy, so counts and shares are approximate.", "A shell's centre is the mean energy of the middle 80% of its filled states, over all its element's atoms, and its marks are the means around their 10% and 90% points. Its count includes its share of the bonds, so a formally empty shell has one too.", "Energies are from the valence-band top, and states are counted down to −17 eV. A shell may have gaps between its marks, so its centre is a mean and needn't be a level. Weight in a distant band can pull a mark far out, and the centre too.", "The shares of the highest filled and the lowest empty state are means over any states that are degenerate with them. Those within 0.3 eV can differ, since a flatter band nearby can outweigh that state.", "The rest of the states lies in shells that aren't named, such as most elements' outer s, or in no orbital, as between the atoms. Most metals' empty p shells aren't projected on, so their neighbours' counts and shares take in part of that weight.", "These states are calculated without spin–orbit coupling, which would split Hf 5d.", "The remaining notes are on the crystal's structure and ground state.", "The gap of a halide in r²SCAN+rVV10 is typically 25 to 35% too narrow, by our tests."], "values": {"filled_shells": {"Hf 5d": {"electrons_per_atom": 2.4, "centre_eV": null, "lower_mark_eV": null, "upper_mark_eV": -1.3}, "Cl 3p": {"electrons_per_atom": 5.5, "centre_eV": -1.43, "lower_mark_eV": -3.0, "upper_mark_eV": -0.3}}, "shares_within_0.3_eV_of_the_valence_band_top_percent": {"Cl 3p": 99, "Hf 5d": 1, "the rest": 1}, "shares_within_0.3_eV_of_the_conduction_band_bottom_percent": {"Hf 5d": 76, "Cl 3p": 16, "the rest": 8}, "shares_of_the_highest_filled_state_percent": {"Cl 3p": 99, "the rest": 1}, "shares_of_the_lowest_empty_state_percent": {"Hf 5d": 76, "Cl 3p": 14, "the rest": 10}}, "structure": {"cell": {"a": 6.299, "c": 11.703}, "sites": [["Mg", "2a", 0, 0, 0.25], ["Hf", "2c", "1/3", "2/3", 0.25], ["Cl", "12i", 0.0238, 0.3383, 0.1298]], "relaxed_in": "r²SCAN+rVV10", "starting_structure": "a calculated one, made by putting other elements into a structure from the Materials Project or the Crystallography Open Database and relaxing it with the learned potential PET-OMat"}, "ground_state": {"method": "r²SCAN+rVV10", "program": "our DFT code", "energy_above_hull_meV_per_atom": 0, "magnetic_order": "none"}, "notes_on_the_results": {"notes": ["Part of Hf 5d lies far down, among the s bands, which pull its lower mark down to −13.6 eV, and can pull its centre too, which comes out at −3.61 eV, so neither is given as a value."]}, "run_times": {"this_property": ["Our DFT code, r²SCAN+rVV10 single point with density of states (16 atoms, 75 k-points, 500-point k-mesh for the density of states): 33 s on 16 vCPUs (Intel Xeon)."]}}